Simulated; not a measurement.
{"fragment": "CO", "formula": "CO", "covered_by": "CO*, 4 in the cell, or 4.3 a nm²", "face": "NiAl(110)", "about": "Part of a network of reactions for the thermal atomic layer deposition of NiAl on itself. The slab was cut from the crystal at rev-vdW-DF2's lattice (a = 2.881 Å), and is 6.2 Å thick, with its lowest 50% of atoms held and Al and Ni outermost. In rev-vdW-DF2 it had the lowest surface energy of 8 endings of 5 low-index faces that aren't polar, each in its smallest cell, at chemical potentials midway between those of the film's equilibria with its two neighbouring solids. In rev-vdW-DF2's tests of this slab with Cl, CO and an adatom, a finer k-mesh than the energies' moved an energy of adsorption by up to 0.02 eV (1.2%), a wider cell (where the site was the same) by 0.01 eV (1.1%), and more held layers by 0.04 eV (2.9%), where the percentages are of those energies' mean size.", "method": "Plane-wave PAW DFT in our DFT code. rev-vdW-DF2 made the structures and vibrations, from starts that learned potentials proposed, and r²SCAN+rVV10, optB88-vdW and RPBE are single points on those structures. optB88-vdW is close kin to rev-vdW-DF2, so their agreement shows little. RPBE has no dispersion, so it binds large fragments too weakly, to the slab and to each other. A star marks what is adsorbed. Energies are electronic, with no zero-point energy unless they say so. PET-MAD ran with D3 dispersion. The slab is Al32Ni32, with its lowest 32 atoms held, in a cell of 0.94 nm² by 22.5 Å, with a dipole correction. Its k-mesh is 2×2 shifted for structures and 3×3 for energies, which are extrapolated from a Gaussian smearing of 0.2 eV. Each energy had a search for lower electronic states. rev-vdW-DF2's also tested for a magnet, and the other methods have spin only where it found one. In a bond or a structure the slab's atoms are marked (s) and the layer's (l), and z is from the slab's highest atom under the layer alone. Atoms count as bonded within 1.22 times the sum of their covalent radii plus 0.1 Å, and hollows of different stacking aren't told apart. Wavenumbers are with the slab held still, so by the reduced mass the stretch of a bond to one of its atoms is too low, by up to about half where that atom is much the lighter. The layer is held still too, so the stretch of a heavy atom's bond to one of its light atoms can be several times too low. The layer's copies are spectators, and whatever the equation names is added to them. Every structure has that same count, which stay whole on the slab but are arranged anew, and its energy is taken against the layer alone, as its own search arranged it, which needn't be the lowest way. What is added can squeeze the spectators into the rest of a small cell, which can cost more than on a wide face at this coverage. Only a metal atom that is added, bare or in a complex, may bond to spectators, and not if one of its ligands is their like. Any other bond to one counts as another species, and so as another step. Whether such a layer would form, or last at a process's temperature, isn't tested here.", "the_layer_alone_in_rev-vdW-DF2": {"copies_by_their_bonds": {"C to 1 Ni": 4}}, "known_errors": ["Against 9 binding energies of H, O and small molecules on Ru, Rh and Ir, derived from measurements, the mean absolute error was 0.33 eV (29% of the mean size) in rev-vdW-DF2, 0.49 (43%) in r²SCAN+rVV10, 0.33 (29%) in optB88-vdW and 0.29 (25%) in RPBE. In rev-vdW-DF2, all of them were too strong. RPBE's error is mostly that of NH₃ and two alkanes, which it binds too weakly or not at all. In rev-vdW-DF2, 7 differences between them of over 0.2 eV (0.61 on average) were 25% off, and 100% had the right sign. So rev-vdW-DF2 missed our pass mark (0.2 eV and 25%, with differences under 50% off and 85% right in sign). Trends between faces are barely tested. No measured case had a halogen, a precursor or a large ligand, or was on Mo or a compound.", "That check is of clean faces. Among spectators only two values were checked, water's binding among O on Ru and CO's barrier to burning among O on Rh (with 0.44 of a layer, against the measured 0.5), and the mean absolute error was 0.18 eV (20% of the mean size) in rev-vdW-DF2, 0.33 (37%) in r²SCAN+rVV10, 0.18 (21%) in optB88-vdW and 0.27 (30%) in RPBE. These are too few for a pass.", "A lower arrangement may exist. A fragment that is no step's reactant has seldom had such a start.", "Of 161 random states and tops on covered faces, a search twice as long from another seed found one lower by over 0.1 eV for 29 (18%), by 1.12 eV at most, and only a higher one for 25. It found one for 1 of the 2 that had none.", "In 14 random cases with no spin in the narrower cells, VASP's r²SCAN+rVV10 gave the saddles' heights over their two ends within 0.008 eV of this program's on average (1.0% of their mean size), and 0.04 eV at worst."], "search": "The learned potential PET-MAD relaxed 72 starts, and then 32 changes to the lowest. Another learned potential relaxed the lowest again. DFT relaxed 5 of the proposed structures.", "reaction": "CO(g) → CO*", "its_energy_eV": {"covered": {"rev-vdW-DF2": -1.24, "r²SCAN+rVV10": -1.42, "optB88-vdW": -1.2, "RPBE": -0.8, "range": "0.62 eV, 53% of their mean size (0.22 eV without RPBE)", "signs": "agree"}, "clean": {"rev-vdW-DF2": -1.29, "r²SCAN+rVV10": -1.47, "optB88-vdW": -1.23, "RPBE": -0.92}}, "rise_from_the_clean_face_eV": {"rev-vdW-DF2": 0.04, "r²SCAN+rVV10": 0.05, "optB88-vdW": 0.03, "RPBE": 0.12, "range": "0.09 eV, of values near zero (0.02 eV without RPBE)", "signs": "too near zero to tell"}, "in_rev-vdW-DF2": {"bonded": "C to 1 Ni", "bonded_on_the_clean_face": "C to 1 Ni", "bonds_to_the_slab_Å": {"C1–Ni(s)": [1.76]}, "own_bonds_Å": {"C1–O2": 1.16}, "bader_charge_e": -0.25, "bader_charges_e": {"C1": 0.85, "O2": -1.1}, "work_function_eV": {"the_layer_alone": 5.25, "with_it": 5.33}, "wavenumbers_cm-1": "50 52 376 387 409 1986", "to_the_nearest_spectators_Å": ["C1–C(l) 4.06", "C1–C(l) 4.11", "C1–C(l) 4.97"], "structure_Å": "C1 0.00 0.00 1.78; O2 -0.01 0.01 2.94; Ni(s) 0.01 -0.02 0.02; C(l) -3.45 2.14 1.74; C(l) 3.48 -2.18 1.74; C(l) -1.66 4.69 1.80"}, "run_times": ["a search for a fragment's layers with the learned potential PET-MAD (104 atoms): 2,151 s on 16 vCPUs (AMD EPYC).", "anneals by molecular dynamics, and relaxations with a learned potential, and not DFT (72 atoms): 95 s on one shared H100.", "relaxations with a learned potential, and not DFT, 2 runs (72 to 74 atoms): 1 s each on one shared H100.", "rev-vdW-DF2 relaxation of a slab in our DFT code, 10 runs (72 to 74 atoms): 40 to 165 s each on 16 vCPUs (AMD EPYC, Intel Xeon).", "rev-vdW-DF2 single point on a slab in our DFT code, with a search for lower electronic states, 3 runs (72 to 74 atoms): 16 to 231 s each on 16 vCPUs (AMD EPYC).", "a search for a fragment's poses with the learned potential PET-MAD (66 atoms): 128 s on 16 vCPUs (AMD EPYC).", "a search for a fragment's poses among spectators with the learned potential PET-MAD (74 atoms): 359 s on 16 vCPUs (Intel Xeon).", "r²SCAN+rVV10 single point on a slab in our DFT code, with a search for lower electronic states, 2 runs (72 to 74 atoms): 63 to 88 s each on 16 vCPUs (AMD EPYC).", "optB88-vdW single point on a slab in our DFT code, with a search for lower electronic states, 2 runs (72 to 74 atoms): 29 to 43 s each on 16 vCPUs (AMD EPYC).", "RPBE single point on a slab in our DFT code, with a search for lower electronic states, 2 runs (72 to 74 atoms): 15 to 46 s each on 16 vCPUs (AMD EPYC, Intel Xeon).", "rev-vdW-DF2 force constants of an adsorbate by finite differences in our DFT code (74 atoms): 323 s on 16 vCPUs (Intel Xeon)."]}